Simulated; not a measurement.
{"fragment": "Mo(NH2)F", "formula": "MoH2NF", "face": "β-Mo₂N(001)", "about": "Part of a network of reactions for the thermal atomic layer deposition of Mo2N on itself. The slab was cut from the crystal at rev-vdW-DF2's lattice (a = 4.244, c = 7.987 Å), and is 10.3 Å thick, with its lowest 67% of atoms held and Mo and N outermost. In rev-vdW-DF2 it had the lowest surface energy of 12 endings with the film's own formula, of 8 low-index faces that aren't polar, each in its smallest cell. In rev-vdW-DF2's tests of this slab with Cl, CO and an adatom, a finer k-mesh than the energies' moved an energy of adsorption by up to 0.03 eV (1.3%), a wider cell (where the site was the same) by 0.01 eV (0.4%), and more held layers by 0.01 eV (0.6%), where the percentages are of those energies' mean size. In rev-vdW-DF2 3.5% of the bulk crystal's phonon modes are imaginary, down to 125i cm⁻¹, so it may distort, though this slab didn't. By that functional's static energies this ending would take up more N wherever the film is stable, so a lone fragment here binds to a face that would probably be partly covered. Vibrations are taken on a rigid slab, so by the reduced mass the stretch of a bond to one of its N, other than H's, can be a quarter or more too low. The film is taken to be this form of the crystal, though it may grow in another, or be amorphous.", "method": "Plane-wave PAW DFT. rev-vdW-DF2 made the structures and vibrations, from starts that learned potentials proposed, and r²SCAN+rVV10, optB88-vdW and RPBE are single points on those structures. optB88-vdW is close kin to rev-vdW-DF2, so their agreement shows little, and RPBE has no dispersion, so it binds large fragments too weakly. A star marks what is adsorbed. Each fragment is alone in its cell on a clean face, where a film that grows is crowded and rough. Energies are electronic, with no zero-point energy unless they say so. The slab is Mo72N36, with its lowest 72 atoms held, in a cell of 1.08 nm² by 27.5 Å, with a dipole correction. Its k-mesh is 2×2 shifted for structures and 3×3 shifted for energies, which are extrapolated from a Gaussian smearing of 0.2 eV. Each energy had a search for lower electronic states. rev-vdW-DF2's also tested for a magnet, and the other methods have spin only where it found one. Free molecules and solids were relaxed in rev-vdW-DF2 too, in cells and meshes of their own, and each method has one cutoff for them and the slab. Atoms count as bonded within 1.22 times the sum of their covalent radii plus 0.1 Å, and hollows of different stacking aren't told apart. Wavenumbers are with the slab held still, so by the reduced mass the stretch of a bond to one of its atoms is too low, by up to about half where that atom is much the lighter.", "search": "The learned potential PET-MAD relaxed 112 starts, which were made by docking it at random sites. It then tried 64 changes to the lowest. Another learned potential relaxed 144 more starts. DFT relaxed 3 of the proposed structures.", "known_errors": ["Against 9 binding energies of H, O and small molecules on Ru, Rh and Ir, derived from measurements, the mean absolute error was 0.33 eV (29% of the mean size) in rev-vdW-DF2, 0.49 (43%) in r²SCAN+rVV10, 0.33 (29%) in optB88-vdW and 0.29 (25%) in RPBE. In rev-vdW-DF2, all of them were too strong. RPBE's error is mostly that of NH₃ and two alkanes, which it binds too weakly or not at all. In rev-vdW-DF2, 7 differences between them of over 0.2 eV (0.61 on average) were 25% off, and 100% had the right sign. So rev-vdW-DF2 missed our pass mark (0.2 eV and 25%, with differences under 50% off and 85% right in sign). Trends between faces are barely tested. No measured case had a halogen, a precursor or a large ligand, or was on Mo or a compound.", "In all 26 whole reactions that were checked against tabulated enthalpies (of metal halides, carbonyls and RuO₄), all four methods put the way from the gaseous precursor to the film too far uphill, by a mean 1.6 to 1.9 eV a molecule (47% to 57% of the mean size). Their spread doesn't show this error, and how it's shared among the steps is unknown.", "A random 75 early fragments were searched again, about three times as hard and from another seed. In rev-vdW-DF2 that found a state over 0.1 eV lower (3% of a mean formation energy) in 6 of them, by at most 0.8 eV. The larger ones among them had had about 50 to 65 starts on PET-MAD, where later ones have 112."], "first_starts_that_became_something_else_on_PET-MAD": {"Mo(NH2)* + F*": 2}, "formation_energy_eV": {"reaction": "Mo(solid) + HF(g) + NH3(g) → Mo(NH2)F* + H2(g)", "rev-vdW-DF2": -1.7, "r²SCAN+rVV10": -1.84, "optB88-vdW": -1.93, "RPBE": -0.83, "range": "1.10 eV, 70% of their mean size (0.23 eV without RPBE)", "signs": "agree"}, "in_rev-vdW-DF2": {"bonded": "Mo to 4 Mo; F to 1 Mo; N to 1 Mo", "bonds_to_the_slab_Å": {"Mo1–Mo(s)": [2.29, 2.78, 2.78, 2.98], "F2–Mo(s)": [2.15], "N3–Mo(s)": [2.17]}, "own_bonds_Å": {"Mo1–F2": 2.04, "Mo1–N3": 2.08, "N3–H4": 1.03, "N3–H5": 1.03}, "bader_charge_e": -0.54, "bader_charges_e": {"Mo1": 0.66, "F2": -0.71, "N3": -1.2, "H4": 0.35, "H5": 0.36}, "work_function_eV": {"clean": 4.15, "with_it": 3.81}, "d_band_centre_of_the_bonded_atoms_when_clean_eV": -0.3, "largest_move_of_a_slab_atom_Å": 0.33, "wavenumbers_cm-1": "112 115 180 199 222 284 375 471 533 610 692 704 1482 3315 3401", "poses_and_their_eV_above_it_on_the_structures_mesh": [["Mo to 4 Mo; F to 1 Mo; N to 1 Mo", 0.0], ["Mo to 4 Mo; F to 1 Mo; N to 1 Mo", 0.02], ["Mo to 4 Mo; N to 1 Mo", 0.27]], "structure_Å": "Mo1 0.00 0.00 1.57; F2 -1.55 1.28 1.91; N3 1.32 -1.57 1.95; H4 2.27 -1.36 2.27; H5 0.96 -2.37 2.48; Mo(s) -1.64 -1.67 -0.26; Mo(s) 1.16 1.11 -0.06; Mo(s) -1.75 1.19 -0.23; Mo(s) 1.20 -1.77 -0.21"}, "run_times": ["a search for a fragment's poses with the learned potential PET-MAD (113 atoms): 716 s on 16 vCPUs (Intel Xeon).", "relaxations with a learned potential, and not DFT (113 atoms): 22 s on one shared H100.", "rev-vdW-DF2 relaxation of a slab, 4 runs (108 to 113 atoms): 56 to 261 s each on 16 vCPUs (AMD EPYC, Intel Xeon).", "rev-vdW-DF2 single point on a slab, with a search for lower electronic states, 3 runs (108 to 113 atoms): 31 to 1,487 s each on 16 vCPUs (AMD EPYC, Intel Xeon).", "r²SCAN+rVV10 single point on a slab, with a search for lower electronic states, 2 runs (108 to 113 atoms): 227 to 469 s each on 16 vCPUs (AMD EPYC, Intel Xeon).", "optB88-vdW single point on a slab, with a search for lower electronic states, 2 runs (108 to 113 atoms): 95 to 102 s each on 16 vCPUs (Intel Xeon).", "RPBE single point on a slab, with a search for lower electronic states, 2 runs (108 to 113 atoms): 99 to 122 s each on 16 vCPUs (AMD EPYC, Intel Xeon).", "rev-vdW-DF2 force constants of an adsorbate by finite differences in the DFT code (113 atoms): 1,023 s on 16 vCPUs (AMD EPYC)."]}